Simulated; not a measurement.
{"material": "BaMg2Sn2", "space_group": "P4/nmm (129)", "method": "Plane-wave PAW DFT in our DFT code, on a perfect, fully ordered crystal, which may really be disordered, or stable only at another pressure or temperature. The main method, r²SCAN, relaxed it at 0 K within its space group, and searched its primitive cell for a lower electronic or magnetic state. Its Fermi surface is in r²SCAN, PBEsol, LAK (the meta-GGA of Lebeda, Aschebrock and Kümmel), HSE06 and r²SCAN with spin–orbit coupling, all from that structure and any moments, with no further search. Spin–orbit coupling is left out unless it's named. The interpolated bands were cut into sheets at a row of energies, for a thermal mean at 295 K, and Chambers's formula was summed over the electrons' semiclassical orbits on them, without magnetic breakdown. Except in any section on phonons, the scattering isn't calculated. Every state is assumed to have either the same mean free path λ or the same relaxation time, whose size then cancels from the weak-field Hall coefficient. In r²SCAN, PBEsol, LAK, HSE06 and r²SCAN with spin–orbit coupling the sheets are the program's coarser ones, since the run with the usual ones failed. The Hall tensors for assumed scattering in r²SCAN, PBEsol, LAK, HSE06 and r²SCAN with spin–orbit coupling, at 295 and 0 K, and any bands' parts of them, come instead from further runs, in which our own code summed the weak-field limit of Chambers's formula over the sheets' triangles, with no orbits. Those sheets were cut at the usual accuracy.", "definitions": "The Hall tensor R is that of E = (R B) × J, and is negative for electrons. Its mean is a third of its trace. The Hall density is 1/|eR|, from that mean, and counts the carriers only for a single round pocket. ρλ is the resistivity times an equal path, and its mean is that of the mean conductivity. The Hall mobility is the size of the mean R over the mean resistivity, so in an anisotropic metal it mixes directions. It's left out where the anisotropy is extreme, or puts it above the mobility for every choice of axes. The ballistic conductance is per area of the named plane. x lies along a, y in the plane of a and b, and z at right angles to both.", "tests": "Our tests, as shares of a Hall tensor's largest component (or of 0.5e-10 m³/C, if that is more), for assumed scattering: in the main method, finer meshes and sheets moved about 4,000 metals' tensors at 0 K by a median 0.3%, about one in 100 by over 10%, and the worst by 56%. Our own sum over the triangles stands in for the orbits where the usual sheets failed, where ρλ differs over tenfold between directions, or where the tensors at 0 and 295 K lie very far apart. In PBEsol, VASP with BoltzTraP2 repeated 131 cells of up to 8 atoms within a median 2.5% for equal paths and 5% for equal times, though a tenth were over about 20% off, and the worst 73%. The finer settings moved the mean transverse magnetoresistance at 100 T nm by a median 0.3% of itself and up to 20%, where it's over 0.001%. HSE06's k-mesh is twice as coarse as the others', and neither it nor the phonons' meshes were tested.", "lab_check": "Our Hall coefficients missed their lab check, which was fixed beforehand for equal paths. In 15 nonmagnetic compounds at room temperature, two of them silicides and none an aluminide, the main method's differed from the measured ones by a median 59%, with one sign wrong, and 5 of 14 elements' signs were wrong too. For equal times the compounds' differed by 57%, with no sign wrong. With the phonons' own scattering they differed by 39%, with no sign wrong, in the 14 that gave a value. Most of the measurements are of films or were read off figures, and three doubtful ones were left out. Other studies of three of our worst misses, which we looked for only afterwards, differ from those used by up to tenfold and lie nearer to ours, so these figures may overstate our errors up to twofold.", "doubts": ["Some of these results are doubtful; see the notes after them."], "with_the_phonons'_scattering": "Its phonons weren't calculated, so its stability is unchecked too.", "Hall_coefficient_at_295_K_for_assumed_scattering_1e-10_m3_C": {"r²SCAN": {"equal_mean_free_paths": {"field along a": -0.98, "field along c": 4.7, "mean": 0.912}, "equal_relaxation_times": {"field along a": 17.2, "field along c": -0.152, "mean": 11.4}}, "PBEsol": {"equal_mean_free_paths": {"field along a": -14.8, "field along c": 0.818, "mean": -9.57}, "equal_relaxation_times": {"field along a": 6.05, "field along c": 0.604, "mean": 4.23}}, "LAK": {"equal_mean_free_paths": {"field along a": -3.1, "field along c": 5.75, "mean": -0.148}, "equal_relaxation_times": {"field along a": 15.9, "field along c": 0.088, "mean": 10.6}}, "HSE06": {"equal_mean_free_paths": {"field along a": 3.35, "field along c": 4.06, "mean": 3.59}, "equal_relaxation_times": {"field along a": 13.7, "field along c": -0.434, "mean": 9.0}}, "r²SCAN with spin–orbit coupling": {"equal_mean_free_paths": {"field along a": 0.655, "field along c": 6.0, "mean": 2.44}, "equal_relaxation_times": {"field along a": 20.9, "field along c": -0.35, "mean": 13.8}}}, "its_mean_for_equal_paths": {"sign": "The methods disagree on its sign.", "range_across_methods_1e-10_m3_C": 13.2, "as_percent_of_their_mean_size": 390.0, "equal_times_give_the_opposite_sign_in": ["PBEsol", "LAK"]}, "from_that_mean": {"r²SCAN": {"sign": "as of holes", "Hall_density_1e22_per_cm3": 6.85, "Hall_density_per_atom": 2.01, "Hall_mobility_for_each_nm_of_path_cm2_V_s": 0.183}, "HSE06": {"sign": "as of holes", "Hall_density_1e22_per_cm3": 1.74, "Hall_density_per_atom": 0.512, "Hall_mobility_for_each_nm_of_path_cm2_V_s": 0.713}, "r²SCAN with spin–orbit coupling": {"sign": "as of holes", "Hall_density_1e22_per_cm3": 2.56, "Hall_density_per_atom": 0.754, "Hall_mobility_for_each_nm_of_path_cm2_V_s": 0.458}}, "by_band_in_r²SCAN_for_equal_paths": {"about": "The bands near the Fermi level, upwards in energy, but for those with next to no part. Two that a screw axis sticks together on a face of the zone count as one.", "bands": [{"percent_of_the_conductivity": 1.2, "part_of_the_mean_Hall_coefficient_1e-10_m3_C": 0.756}, {"percent_of_the_conductivity": 36.3, "part_of_the_mean_Hall_coefficient_1e-10_m3_C": 0.596}, {"percent_of_the_conductivity": 62.5, "part_of_the_mean_Hall_coefficient_1e-10_m3_C": -0.44}]}, "magnetoresistance": {"about": "The rise of the resistivity in a field, in % and to no finer than 0.001, for equal paths. It depends only on the field times the path. A mean is over fields and currents along x, y and z. These values have no lab check.", "transverse_mean": {"r²SCAN": {"100 T nm": 3.9, "1000 T nm": 120.0}, "PBEsol": {"100 T nm": 5.3, "1000 T nm": 130.0}, "LAK": {"100 T nm": 4.4, "1000 T nm": 130.0}, "HSE06": {"100 T nm": 4.4, "1000 T nm": 110.0}, "r²SCAN with spin–orbit coupling": {"100 T nm": 3.0, "1000 T nm": 120.0}}, "longitudinal_mean": {"r²SCAN": {"100 T nm": 0.88, "1000 T nm": 7.3}, "PBEsol": {"100 T nm": 1.5, "1000 T nm": 9.5}, "LAK": {"100 T nm": 1.2, "1000 T nm": 7.9}, "HSE06": {"100 T nm": 1.1, "1000 T nm": 8.3}, "r²SCAN with spin–orbit coupling": {"100 T nm": 0.35, "1000 T nm": 4.5}}, "in_r²SCAN_at_100_T_nm": {"field along x": {"current along x": 0.29, "current along y": 0.53, "current along z": 8.4}, "field along y": {"current along x": 0.53, "current along y": 0.29, "current along z": 8.4}, "field along z": {"current along x": 2.9, "current along y": 2.9, "current along z": 2.1}}}, "Fermi_surface": {"r²SCAN": {"rho_lambda_1e-16_ohm_m2": {"along a": 34.2, "along c": 543.0, "mean": 49.8}, "mean_speed_1e5_m_s": 9.46, "ballistic_conductance_1e15_S_m2": {"(001)": 0.0308, "(100)": 0.195, "(110)": 0.184, "(101)": 0.191, "(111)": 0.182}}, "PBEsol": {"rho_lambda_1e-16_ohm_m2": {"along a": 29.6, "along c": 250.0, "mean": 41.9}, "mean_speed_1e5_m_s": 8.18, "ballistic_conductance_1e15_S_m2": {"(001)": 0.0493, "(100)": 0.227, "(110)": 0.216, "(101)": 0.223, "(111)": 0.215}}, "LAK": {"rho_lambda_1e-16_ohm_m2": {"along a": 34.2, "along c": 423.0, "mean": 49.3}, "mean_speed_1e5_m_s": 9.44, "ballistic_conductance_1e15_S_m2": {"(001)": 0.0355, "(100)": 0.196, "(110)": 0.184, "(101)": 0.193, "(111)": 0.183}}, "HSE06": {"rho_lambda_1e-16_ohm_m2": {"along a": 34.4, "along c": 681.0, "mean": 50.3}, "mean_speed_1e5_m_s": 10.3, "ballistic_conductance_1e15_S_m2": {"(001)": 0.0279, "(100)": 0.193, "(110)": 0.183, "(101)": 0.189, "(111)": 0.181}}, "r²SCAN with spin–orbit coupling": {"rho_lambda_1e-16_ohm_m2": {"along a": 36.4, "along c": 658.0, "mean": 53.2}, "mean_speed_1e5_m_s": 9.48, "ballistic_conductance_1e15_S_m2": {"(001)": 0.0263, "(100)": 0.185, "(110)": 0.171, "(101)": 0.182, "(111)": 0.17}}}, "at_0_K": {"Hall_coefficient_1e-10_m3_C": {"r²SCAN": {"equal_mean_free_paths": {"field along a": -3.64, "field along c": 2.88, "mean": -1.47}, "equal_relaxation_times": {"field along a": 17.8, "field along c": -0.265, "mean": 11.8}}, "PBEsol": {"equal_mean_free_paths": {"field along a": -25.2, "field along c": -3.06, "mean": -17.8}, "equal_relaxation_times": {"field along a": 4.49, "field along c": 0.969, "mean": 3.31}}, "LAK": {"equal_mean_free_paths": {"field along a": -0.087, "field along c": 8.34, "mean": 2.72}, "equal_relaxation_times": {"field along a": 16.4, "field along c": 0.301, "mean": 11.0}}, "HSE06": {"equal_mean_free_paths": {"field along a": -1.77, "field along c": 5.05, "mean": 0.505}, "equal_relaxation_times": {"field along a": 17.7, "field along c": -0.387, "mean": 11.7}}, "r²SCAN with spin–orbit coupling": {"equal_mean_free_paths": {"field along a": -1.68, "field along c": 6.66, "mean": 1.1}, "equal_relaxation_times": {"field along a": 22.4, "field along c": -0.375, "mean": 14.8}}}, "largest_change_of_a_component_with_finer_meshes_and_sheets_in_r²SCAN": {"equal_mean_free_paths": {"1e-10_m3_C": 0.085, "percent_of_the_largest_component": 2.3}, "equal_relaxation_times": {"1e-10_m3_C": 0.074, "percent_of_the_largest_component": 0.4}}}, "copper_calculated_likewise": {"Hall_coefficient_at_295_K_1e-10_m3_C": {"with_the_phonons'_scattering": {"r²SCAN": -0.399, "PBEsol": -0.389, "RPBE": -0.477}, "equal_mean_free_paths": {"r²SCAN": -0.357, "PBEsol": -0.358, "LAK": -0.35, "HSE06": -0.375}, "equal_relaxation_times": {"r²SCAN": -0.452, "PBEsol": -0.453, "LAK": -0.444, "HSE06": -0.472}}, "transverse_magnetoresistance_at_100_T_nm_percent": {"r²SCAN": 0.027, "PBEsol": 0.027, "LAK": 0.027, "HSE06": 0.028}}, "structure_in_r²SCAN": {"conventional_cell": {"lengths_A": [4.922, 4.922, 24.2823], "angles_deg": [90.0, 90.0, 90.0]}, "primitive_vectors_A": [[4.922, 0.0, 0.0], [0.0, 4.922, 0.0], [0.0, 0.0, 24.2823]], "fractional_sites": [["Ba", 0.5, 0.0, 0.1287], ["Ba", 0.0, 0.5, 0.8713], ["Ba", 0.5, 0.0, 0.6202], ["Ba", 0.0, 0.5, 0.3798], ["Mg", 0.0, 0.0, 0.0], ["Mg", 0.5, 0.5, 0.0], ["Mg", 0.5, 0.0, 0.4345], ["Mg", 0.0, 0.5, 0.5655], ["Mg", 0.0, 0.0, 0.2521], ["Mg", 0.5, 0.5, 0.2521], ["Mg", 0.5, 0.5, 0.7479], ["Mg", 0.0, 0.0, 0.7479], ["Sn", 0.0, 0.0, 0.5], ["Sn", 0.5, 0.5, 0.5], ["Sn", 0.5, 0.0, 0.3179], ["Sn", 0.0, 0.5, 0.6821], ["Sn", 0.5, 0.0, 0.815], ["Sn", 0.0, 0.5, 0.185], ["Sn", 0.5, 0.0, 0.9342], ["Sn", 0.0, 0.5, 0.0658]]}, "notes_on_the_results": {"doubts": ["For a field along at least one axis, the Hall coefficient's sign depends on the scattering.", "In r²SCAN its ρλ differs 16-fold between directions, so a polycrystal's Hall coefficient can lie far from this mean.", "In LAK the Hall tensor's terms change sharply with energy, which our row of energies may not resolve, so at 295 K it may be 10% off or more."]}, "run_times": ["r²SCAN relaxation of the crystal, with a search for lower electronic states, in our DFT code (20 atoms): 278 s on 32 vCPUs (Intel Xeon).", "r²SCAN Fermi sheets at 295 K, with their orbits in a magnetic field, in our DFT code, in which at least one calculation stopped for want of memory: 198 s on 16 vCPUs (Intel Xeon).", "r²SCAN Fermi sheets at 295 K, with their orbits in a magnetic field, in our DFT code (20 atoms): 80 s on 16 vCPUs (Intel Xeon).", "r²SCAN Fermi sheets at 0 K, with their orbits in a magnetic field, in our DFT code, 2 runs (20 atoms): 31 to 115 s each on 16 vCPUs (AMD EPYC, Intel Xeon).", "PBEsol Fermi sheets at 295 K, with their orbits in a magnetic field, in our DFT code, in which at least one calculation stopped for want of memory: 78 s on 16 vCPUs (AMD EPYC).", "PBEsol Fermi sheets at 295 K, with their orbits in a magnetic field, in our DFT code (20 atoms): 119 s on 16 vCPUs (Intel Xeon).", "PBEsol Fermi sheets at 0 K, with their orbits in a magnetic field, in our DFT code (20 atoms): 84 s on 16 vCPUs (AMD EPYC).", "LAK Fermi sheets at 295 K, with their orbits in a magnetic field, in our DFT code, in which at least one calculation stopped for want of memory: 105 s on 16 vCPUs (Intel Xeon).", "LAK Fermi sheets at 295 K, with their orbits in a magnetic field, in our DFT code (20 atoms): 209 s on 16 vCPUs (Intel Xeon).", "LAK Fermi sheets at 0 K, with their orbits in a magnetic field, in our DFT code (20 atoms): 118 s on 16 vCPUs (Intel Xeon).", "HSE06 Fermi sheets at 295 K, with their orbits in a magnetic field, in our DFT code, in which at least one calculation stopped for want of memory: 160 s on 16 vCPUs (AMD EPYC).", "HSE06 Fermi sheets at 295 K, with their orbits in a magnetic field, in our DFT code (20 atoms): 184 s on 16 vCPUs (AMD EPYC).", "HSE06 Fermi sheets at 0 K, with their orbits in a magnetic field, in our DFT code (20 atoms): 288 s on 16 vCPUs (AMD EPYC).", "r²SCAN with spin–orbit coupling Fermi sheets at 295 K, with their orbits in a magnetic field, in our DFT code, in which at least one calculation stopped for want of memory: 246 s on 16 vCPUs (Intel Xeon).", "r²SCAN with spin–orbit coupling Fermi sheets at 295 K, with their orbits in a magnetic field, in our DFT code (20 atoms): 245 s on 16 vCPUs (Intel Xeon).", "r²SCAN with spin–orbit coupling Fermi sheets at 0 K, with their orbits in a magnetic field, in our DFT code (20 atoms): 121 s on 16 vCPUs (AMD EPYC).", "r²SCAN Fermi sheets at 295 K, for the sum over their triangles, in our DFT code (20 atoms): 305 s on 16 vCPUs (AMD EPYC).", "PBEsol Fermi sheets at 295 K, for the sum over their triangles, in our DFT code (20 atoms): 1,032 s on 16 vCPUs (AMD EPYC).", "LAK Fermi sheets at 295 K, for the sum over their triangles, in our DFT code (20 atoms): 640 s on 16 vCPUs (AMD EPYC).", "HSE06 Fermi sheets at 295 K, for the sum over their triangles, in our DFT code (20 atoms): 2,065 s on 16 vCPUs (Intel Xeon).", "r²SCAN with spin–orbit coupling Fermi sheets at 295 K, for the sum over their triangles, in our DFT code (20 atoms): 1,511 s on 16 vCPUs (Intel Xeon).", "r²SCAN Fermi sheets at 0 K, for the sum over their triangles, in our DFT code (20 atoms): 146 s on 16 vCPUs (Intel Xeon)."]}